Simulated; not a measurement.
{"formula": "Ag2TeF6", "space_group": "P4_2/mnm", "property": "orbital make-up of the electronic states", "method": {"name": "r²SCAN, with Löwdin's projections of the states", "program": "our DFT code", "known_error": "In our tests on 61 crystals, our DFT code and VASP agreed within 0.05 eV on a centre and 1 point on a share nine times in ten, but another choice of orbitals often changes a share by 10 to 60% of itself, and typically moves a centre by 0.1 eV, or by 0.3 for an early metal's d and 0.7 for a metal's p."}, "notes": ["Our DFT code projects the states on free atoms' orbitals, made orthogonal by Löwdin's method, and our own script averages over energy, so counts and shares are approximate.", "A shell's centre is the mean energy of the middle 80% of its filled states, over all its element's atoms, and its marks are the means around their 10% and 90% points. Its count includes its share of the bonds, so a formally empty shell has one too.", "What a shell has below the lowest energy that is counted, as in the 2s bands of N, O and F, is left out, so its count can be short.", "Energies are from the valence-band top, and states are counted down to −12 eV, or −17 for Te 5s. A shell may have gaps between its marks, so its centre is a mean and needn't be a level. Weight in a distant band can pull a mark far out, and the centre too.", "The shares of the highest filled and the lowest empty state are means over any states that are degenerate with them. Those within 0.3 eV can differ, since a flatter band nearby can outweigh that state.", "These states are calculated without spin–orbit coupling, which would split Te 5p.", "The remaining notes are on the crystal's structure and ground state.", "r²SCAN puts Cu's and Ag's filled d levels too high, so such a compound's gap is typically 1 to 2 eV too narrow, and can close."], "caution": "Some of these results are doubtful; see the notes after them.", "structure": {"cell": {"a": 5.33, "c": 10.876}, "sites": [["Ag", "4e", 0, 0, 0.3356], ["Te", "2a", 0, 0, 0], ["F", "4f", 0.2758, 0.2758, 0], ["F", "8j", 0.3163, 0.3163, 0.3567]], "relaxed_in": "r²SCAN", "starting_structure": "a calculated one from the Open Quantum Materials Database"}, "values": {"filled_shells": {"Ag 4d": {"electrons_per_atom": 9.9, "centre_eV": -1.3, "lower_mark_eV": -2.6, "upper_mark_eV": -0.7}, "Te 5s": {"electrons_per_atom": 1.8, "centre_eV": -8.96, "lower_mark_eV": -12.0, "upper_mark_eV": -0.8}, "Te 5p": {"electrons_per_atom": 1.4, "centre_eV": -6.99, "lower_mark_eV": -7.2, "upper_mark_eV": -4.6}, "F 2p": {"electrons_per_atom": 5.6, "centre_eV": -4.82, "lower_mark_eV": -6.8, "upper_mark_eV": -3.1}}, "shares_within_0.3_eV_of_the_valence_band_top_percent": {"Ag 4d": 48, "F 2p": 38, "Te 5s": 13, "the rest": 1}, "shares_within_0.3_eV_of_the_conduction_band_bottom_percent": {"Te 5p": 33, "F 2p": 16, "Te 5s": 1, "Ag 4d": 1, "the rest": 48}, "shares_of_the_highest_filled_state_percent": {"Ag 4d": 46, "F 2p": 40, "Te 5s": 14, "the rest": 1}, "shares_of_the_lowest_empty_state_percent": {"Te 5p": 38, "F 2p": 15, "Ag 4d": 1, "the rest": 45}}, "ground_state": {"method": "r²SCAN", "program": "our DFT code", "energy_above_hull_meV_per_atom": 91, "magnetic_order": "none"}, "notes_on_the_results": {"notes": ["The rest of the states lies in shells that aren't named, such as most elements' outer s, or in no orbital, as between the atoms. At the conduction-band bottom it is so large that the named shells are a poor description. Most metals' empty p shells aren't projected on, so their neighbours' counts and shares take in part of that weight."]}, "run_times": {"this_property": ["Our DFT code, r²SCAN single point with density of states (18 atoms, 75 k-points, 605-point k-mesh for the density of states): 12 s on 16 vCPUs (AMD EPYC)."]}}